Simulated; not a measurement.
{"reaction": "[Y(H₂O)₈]³⁺ + C₃H₂O₄²⁻ ⇌ [Y(C₃H₂O₄)(H₂O)₅]⁺ + 3 H₂O", "what": "Binding of C₃H₂O₄²⁻, to give Y(III) with 1 × malonate, at a net charge of +1", "ligand": {"name": "malonate", "as_a_neutral_molecule": "C₃H₄O₄", "SMILES_without_its_movable_protons,_and_with_its_donors_numbered": "[O-:1]C(=[O:2])CC([O-:3])=[O:4]"}, "about": "An equilibrium in water at 25 °C and infinite dilution, of the sort that decides what wet etches, cleans and polishes dissolve and keep in solution. A complex here has one central atom, and is given in its lowest form found, with whatever number of bound waters that has. Ions and ligands are crossed to fill series, so many of these species would really precipitate, polymerise or react further, or form too slowly to be seen, and none of that is considered.", "series": ["Binding of C₃H₂O₄²⁻, to give M(III) with 1 × malonate, at a net charge of +1", "Binding of L, with a charge of −2, to give Y(III) with 1 × L, at a net charge of +1", "Binding of C₃H₂O₄²⁻, to give Y(III) with n × malonate, at a net charge of +3 − 2n"], "method": {"solvent": "There are two models of the water, both inside a continuum. The fuller one gives each solute 12 explicit outer waters, beyond any that are bound to its centre. The other has no outer waters. The continuum has no hydrogen bonds, and hydrates small or highly charged ions too weakly, so without outer waters a reaction that neutralises charge is often too favourable by many powers of ten.", "structures": "The learned potential OrbMol-v2, with a cheap continuum and corrections from DFT, searched the number of bound waters, the donors, the protons' places, the shape and the conformation. The lowest forms were then relaxed in B3LYP-D4 by PySCF, in C-PCM water with SMD's radii, with def2-SVP on H to F, def2-TZVP on heavier atoms (less the main groups' f functions), and diffuse functions on N, chalcogens and halogens. They were ranked by their free energy in ωB97M-V, the main method, less 8 kJ/mol for each bound water, which is our estimate of its gain from outer waters. The lowest was given outer waters, as were any close second and any likely form with one or two more bound waters, which may last only among outer ones. The lowest of those was then taken, by that method and the potential's vibrations, or by DFT's own where those were in doubt. It's used in every method. The model with no outer waters uses the form from which that cluster was begun, which needn't be its own lowest. Except under its clusters, a species is described below as it is with no outer waters.", "outer_waters": "The learned potential searched about 250 arrangements of the outer waters on that form, and B3LYP-D4 relaxed the whole of the likeliest cluster in which the solute keeps its protons and ligands. Its vibrations are from one-sided differences of DFT's forces, less the potential's estimate of their anharmonic error. A solute X has the chemical potential of X(H₂O)₁₂, less that of (H₂O)₁₂ at a twelfth of the liquid's concentration. One minimum so stands for the liquid's many arrangements. Bound waters may come off as it relaxes, which leaves more than 12 outer ones, and those further ones are subtracted at water's own chemical potential. The solute's conformation isn't searched again among the waters, so it may keep an inner hydrogen bond that they would really open. A free ligand, or an ion with only water's ligands, usually has the mean of two or three independent searches. Any CCSD(T) value with outer waters is ωB97M-V's, plus what CCSD(T) changes in the reaction without them, in which each proton is for this counted as H₃O⁺ less H₂O. There is none if a species has another form among the waters.", "free_energies": "All methods share the terms for nuclear motion: a rigid rotor with B3LYP-D4's unscaled harmonic vibrations, from differences of its forces, with Grimme's free-rotor entropy for modes under about 100 cm⁻¹. Small imaginary wavenumbers, which waters' nearly free turns often give, count as real. The terms include the spin's multiplicity and the symmetry number, which for a complex and its clusters is that of its donors on the nearest ideal polyhedron, halved if it's chiral and its ligand isn't. A linear complex has the whole molecule's, if that is larger. Other forms, conformers and orbital degeneracy aren't counted. Solutes are at 1 mol/L, and water is the pure liquid.", "energies": "Final energies are single points by PySCF, in the def2-TZVPD basis with density fitting, in SMD's continuum of water at 25 °C, with SMD18's radii for Br and I and at least 2 Å for each metal. Elements past Kr have def2's scalar-relativistic core potentials, and there is no other relativity, no spin–orbit coupling and no counterpoise correction. The second continuum is C-PCM, with 1.2 times the van der Waals radii (1.32 Å for H, and at least 2.4 Å for metals) and no surface tensions. The values in a vacuum are on the same structures. There most ions with two or more negative charges don't bind their last electrons, which only the basis holds in. CCSD(T) is a composite estimate of its basis limit in a vacuum, with ωB97M-V's solvation energy added: Hartree–Fock in quadruple zeta, MP2's correlation extrapolated from triple and quadruple zeta (both by PySCF), and Psi4's DLPNO-CCSD(T) less its local MP2 in triple zeta, with its normal cut-offs, but for a tight one on pairs and looser ones on triples. The bases are jun-cc-pV(n+d)Z for H, B to F and Al to Cl, cc-pwCVnZ for the d block, and aug-cc-pwCVnZ less its highest diffuse shell for the heavier p block, with core potentials from Cu on. The d block's outer cores and the heavier p block's d shells are correlated, and other cores are frozen. On 14 small reactions of ours, the local approximation was 0.014 eV (0.6% of their mean size) from canonical CCSD(T) on average, and at most 0.04 eV (3%), and bound every complex a little too weakly.", "water": "With outer waters, a water molecule's chemical potential is the step from (H₂O)₁₂ to (H₂O)₁₃, by the means of about 16 searches of each. Without them, it's that of one molecule in the continuum, at 55.34 mol/L.", "properties": "Charges, spins and Wiberg's bond orders are of ωB97M-V's orbitals in SMD, in intrinsic atomic orbitals that are built on the free atoms' Hartree–Fock orbitals. The frontier levels are that calculation's too, where the lowest empty one is often a diffuse state, and the dipole is about the centre of mass.", "tests": "Of 464 species that were searched again with twice the starts, 13 came out over 14 kJ/mol lower with outer waters, which is 2.5 powers of ten in a constant, and 13 as much higher. The largest fall was 25 kJ/mol. Of 925 searches of outer waters on ions that had several, 1 ended over 25 kJ/mol above their middle one, or the lower of two. Such a stray is left out, but wouldn't be noticed in a complex with a ligand, which nearly always has only one. In 189 reactions with no outer waters, ωB97M-V/def2-QZVPPD was 2.9 kJ/mol from the main method on average (4.2% of their free energies' mean size). In 189 reactions with no outer waters, ωB97M-V by Psi4 was 0.9 kJ/mol from the main method on average (1.3% of their free energies' mean size).", "runs": "The runs below include those on rival forms, whose warnings needn't apply to the forms that are used."}, "results": [{"model": "with 12 outer waters", "equation": "[Y(H₂O)₈]³⁺ + C₃H₂O₄²⁻ ⇌ [Y(C₃H₂O₄)(H₂O)₅]⁺ + 3 H₂O", "known_error": "Against 553 binding constants that were measured, or follow from measured constants, ωB97M-V's values with 12 outer waters were 2.5 powers of ten off on average (50% of their mean size), with a mean error of +1.8. The other methods' average misses were: PBE0-D3(BJ) 3.3, r²SCAN-D4 2.9, CCSD(T) 2.5 (on 131). Between like-charged cases that differ only in the ion or the ligand, the 2741 changes were off by 67% of their measured mean size, and 92% of the 1754 of a power of ten or more had the right sign. Within one oxidation state, the 2708 changes were off by 67% of their measured mean size, and 92% of the 1736 of a power of ten or more had the right sign. The check of ωB97M-V, whose marks were 2 powers of ten, 50% and 85%, was missed. For the 172 with a ligand that we class, like this one, as binding by two donors, the mean error was +2.3, with a standard deviation of 1.8. For the 22 with this case's charges, the mean error was +1.6, with a standard deviation of 1.7. For the 5 with this ion, the mean error was +0.7, with a standard deviation of 1.1. For the 6 with this ligand, the mean error was +1.2, with a standard deviation of 2.1.", "scatter": "Independent searches of one solute's outer waters scatter by about 6 kJ/mol, which here is a standard deviation of about 1.4 in the value.", "log₁₀ K of binding": {"ωB97M-V": 7.7, "PBE0-D3(BJ)": 11.6, "r²SCAN-D4": 8.9, "CCSD(T)": 10.3}, "agreement": "The 4 methods agree in sign, and span 3.9, or 51% of ωB97M-V's value. They share the structures and the model of the water, whose errors aren't in that spread."}, {"model": "with no outer waters", "equation": "[Y(H₂O)₈]³⁺ + C₃H₂O₄²⁻ ⇌ [Y(C₃H₂O₄)(H₂O)₅]⁺ + 3 H₂O", "known_error": "Against 553 binding constants that were measured, or follow from measured constants, ωB97M-V's values with no outer waters were 9.3 powers of ten off on average (185% of their mean size), with a mean error of +9.3. The other methods' average misses were: PBE0-D3(BJ) 10.0, r²SCAN-D4 10.1, LC-ωPBE-D3(BJ) 10.4, CCSD(T) 9.1 (on 188). Between like-charged cases that differ only in the ion or the ligand, the 2741 changes were off by 121% of their measured mean size, and 93% of the 1754 of a power of ten or more had the right sign. Within one oxidation state, the 2708 changes were off by 120% of their measured mean size, and 93% of the 1736 of a power of ten or more had the right sign. The check of ωB97M-V, whose marks were 2 powers of ten, 50% and 85%, was missed. For the 172 with a ligand that we class, like this one, as binding by two donors, the mean error was +9.8, with a standard deviation of 4.6. For the 22 with this case's charges, the mean error was +14.4, with a standard deviation of 6.3. For the 5 with this ion, the mean error was +8.9, with a standard deviation of 4.3. For the 6 with this ligand, the mean error was +11.8, with a standard deviation of 3.9.", "log₁₀ K of binding": {"ωB97M-V": 14.6, "PBE0-D3(BJ)": 16.0, "r²SCAN-D4": 14.6, "LC-ωPBE-D3(BJ)": 15.9, "CCSD(T)": 17.3}, "agreement": "The 5 methods agree in sign, and span 2.7, or 18% of ωB97M-V's value. They share the structures and the model of the water, whose errors aren't in that spread.", "in_another_continuum": {"ωB97M-V in C-PCM": 22.8}}], "free_energy's_parts_kJ_per_mol": {"ωB97M-V energy in a vacuum": -2112.5, "ωB97M-V SMD solvation": 2066.3, "B3LYP-D4 nuclear motion, with spin and symmetry": -37.2, "total with no outer waters": -83.4, "ωB97M-V change to the model with outer waters": 39.6, "total with 12 outer waters": -43.8}, "species": [{"species": "[Y(H₂O)₈]³⁺", "spin": "singlet", "coordination_number": 8, "shape": "square antiprismatic", "bonds_to_the_centre": [{"donor": "H₂O", "B3LYP-D4_lengths_Å": [2.389, 2.391, 2.397, 2.399, 2.399, 2.401, 2.405, 2.406], "ωB97M-V_bond_orders": [0.32, 0.32, 0.32, 0.32, 0.32, 0.32, 0.31, 0.31]}], "ωB97M-V_charges_e": {"Y": 1.52, "H₂O, on average": 0.18}, "most_positive_proton": {"on": "O", "ωB97M-V_charge_e": 0.436, "B3LYP-D4_bond_length_Å": 0.971}, "ωB97M-V_levels_eV": {"highest filled": -12.444, "lowest empty": 0.208}, "ωB97M-V_dipole_D": 4.04, "ωB97M-V_SMD_solvation_energy_kJ_per_mol": -1834.4, "CCSD_T1_diagnostic": 0.0097, "B3LYP-D4_zero_point_energy_kJ_per_mol": 503.0, "symmetry_number": 8, "searched": {"relaxations by the learned potential": 264, "constitutions ranked by DFT": 12, "forms that DFT began to relax": 6}, "other_forms": [{"form": "[Y(H₂O)₉]³⁺", "spin": "singlet", "shape": "tricapped trigonal prismatic", "donors": {"H₂O": 9}, "free_energy_above_it_with_no_outer_waters_kJ_per_mol": {"ωB97M-V": 13.3, "PBE0-D3(BJ)": 19.5, "r²SCAN-D4": 11.7, "LC-ωPBE-D3(BJ)": 20.9}}], "forms_compared_with_outer_waters": {"about": "Each is from its own search, and as DFT left it. Their free energies are by ωB97M-V and the learned potential's vibrations, and are unsure by about 10 kJ/mol. ", "forms": [{"form": "[Y(H₂O)₈]³⁺", "spin": "singlet", "shape": "square antiprismatic", "donors": {"H₂O": 8}, "free_energy_kJ_per_mol": 0}, {"form": "[Y(H₂O)₉]³⁺", "spin": "singlet", "shape": "tricapped trigonal prismatic", "donors": {"H₂O": 9}, "free_energy_kJ_per_mol": 8}]}, "its_clusters_with_outer_waters": [{"hydrogen_bonds_given_to_the_outer_waters": 13, "hydrogen_bonds_taken_from_them": 3, "ωB97M-V_charge_on_them_e": 0.74, "B3LYP-D4_bonds_to_the_centre_Å": {"H₂O": [2.378, 2.38, 2.394, 2.396, 2.405, 2.412, 2.413, 2.464]}, "ωB97M-V_chemical_potential_less_that_with_no_outer_waters_kJ_per_mol": -17.4}, {"hydrogen_bonds_given_to_the_outer_waters": 15, "hydrogen_bonds_taken_from_them": 4, "ωB97M-V_charge_on_them_e": 0.79, "B3LYP-D4_bonds_to_the_centre_Å": {"H₂O": [2.383, 2.395, 2.408, 2.412, 2.413, 2.431, 2.438, 2.44]}, "ωB97M-V_chemical_potential_less_that_with_no_outer_waters_kJ_per_mol": -18.0}]}, {"species": "C₃H₂O₄²⁻", "spin": "singlet", "ωB97M-V_most_negative_donor's_charge_e": -0.79, "ωB97M-V_levels_eV": {"highest filled": -9.178, "lowest empty": 1.145}, "ωB97M-V_dipole_D": 4.65, "ωB97M-V_SMD_solvation_energy_kJ_per_mol": -908.0, "CCSD_T1_diagnostic": 0.0183, "B3LYP-D4_zero_point_energy_kJ_per_mol": 134.9, "symmetry_number": 1, "searched": {"relaxations by the learned potential": 176, "constitutions ranked by DFT": 1, "forms that DFT began to relax": 2}, "its_clusters_with_outer_waters": [{"hydrogen_bonds_given_to_the_outer_waters": 0, "hydrogen_bonds_taken_from_them": 9, "ωB97M-V_charge_on_them_e": -0.65, "ωB97M-V_chemical_potential_less_that_with_no_outer_waters_kJ_per_mol": -29.5}, {"hydrogen_bonds_given_to_the_outer_waters": 0, "hydrogen_bonds_taken_from_them": 9, "ωB97M-V_charge_on_them_e": -0.65, "ωB97M-V_chemical_potential_less_that_with_no_outer_waters_kJ_per_mol": -34.2}, {"hydrogen_bonds_given_to_the_outer_waters": 0, "hydrogen_bonds_taken_from_them": 9, "ωB97M-V_charge_on_them_e": -0.63, "ωB97M-V_chemical_potential_less_that_with_no_outer_waters_kJ_per_mol": -34.3}]}, {"species": "[Y(C₃H₂O₄)(H₂O)₅]⁺", "spin": "singlet", "coordination_number": 7, "shape": "capped trigonal prismatic", "opposite_each_other": ["H₂O and H₂O"], "bonds_to_the_centre": [{"donor": "carboxyl O of C₃H₂O₄", "B3LYP-D4_lengths_Å": [2.247, 2.248], "ωB97M-V_bond_orders": [0.46, 0.46]}, {"donor": "H₂O", "B3LYP-D4_lengths_Å": [2.377, 2.379, 2.391, 2.411, 2.411], "ωB97M-V_bond_orders": [0.33, 0.33, 0.32, 0.3, 0.31]}], "ωB97M-V_charges_e": {"Y": 1.5, "C₃H₂O₄": -1.41, "H₂O, on average": 0.18}, "most_positive_proton": {"on": "O", "ωB97M-V_charge_e": 0.439, "B3LYP-D4_bond_length_Å": 0.971}, "ωB97M-V_levels_eV": {"highest filled": -9.903, "lowest empty": 0.4}, "ωB97M-V_dipole_D": 29.43, "ωB97M-V_SMD_solvation_energy_kJ_per_mol": -583.7, "CCSD_T1_diagnostic": 0.0144, "B3LYP-D4_zero_point_energy_kJ_per_mol": 453.3, "symmetry_number": 0.5, "searched": {"relaxations by the learned potential": 220, "constitutions ranked by DFT": 32, "forms that DFT began to relax": 9}, "other_forms": [{"form": "[Y(C₃H₂O₄)(H₂O)₇]⁺", "spin": "singlet", "shape": "square antiprismatic", "donors": {"carboxyl O of C₃H₂O₄": 1, "H₂O": 7}, "free_energy_above_it_with_no_outer_waters_kJ_per_mol": {"ωB97M-V": 14.0, "PBE0-D3(BJ)": 18.3, "r²SCAN-D4": 7.1, "LC-ωPBE-D3(BJ)": 23.4}}, {"form": "[Y(C₃H₂O₄)(H₂O)₈]⁺", "spin": "singlet", "shape": "tricapped trigonal prismatic", "donors": {"carboxyl O of C₃H₂O₄": 1, "H₂O": 8}, "free_energy_above_it_with_no_outer_waters_kJ_per_mol": {"ωB97M-V": 29.9, "PBE0-D3(BJ)": 39.1, "r²SCAN-D4": 20.5, "LC-ωPBE-D3(BJ)": 46.9}}], "B3LYP-D4_harmonic_wavenumbers_cm⁻¹": "43i 20 42 47 53 66 81 87 93 102 113 117 125 132 137 140 146 163 198 216 223 237 249 259 267 286 299 306 309 322 324 395 443 450 450 462 466 480 565 655 710 813 956 971 974 1158 1286 1336 1402 1422 1561 1565 1565 1571 1573 1602 1624 3047 3159 3749 3751 3752 3755 3758 3828 3829 3832 3833 3836", "B3LYP-D4_atoms_Å": "Y 0.000 0.000 0.000; O 1.383 1.213 1.293; C 2.474 1.863 1.096; O 3.126 2.393 2.011; C 2.961 2.010 -0.347; C 2.979 0.724 -1.172; O 1.905 0.018 -1.193; O 4.003 0.424 -1.808; H 3.952 2.476 -0.358; H 2.252 2.695 -0.846; O 0.479 -2.328 0.026; O -0.602 -0.515 2.256; O -2.372 -0.432 -0.024; O -0.672 -0.378 -2.284; O -0.772 2.199 -0.478; H 0.887 -2.727 -0.759; H -0.186 -2.964 0.337; H 0.081 -0.419 2.939; H -1.106 -1.313 2.484; H -2.860 -0.562 0.805; H -2.771 -1.038 -0.668; H -0.001 -0.158 -2.951; H -1.510 -0.023 -2.622; H -1.359 2.362 -1.234; H -0.107 2.906 -0.498", "forms_compared_with_outer_waters": {"about": "Each is from its own search, and as DFT left it. Their free energies are by ωB97M-V and the learned potential's vibrations, and are unsure by about 10 kJ/mol. ", "forms": [{"form": "[Y(C₃H₂O₄)(H₂O)₅]⁺", "spin": "singlet", "shape": "capped trigonal prismatic", "donors": {"carboxyl O of C₃H₂O₄": 2, "H₂O": 5}, "free_energy_kJ_per_mol": 0}, {"form": "[Y(C₃H₂O₄)(H₂O)₈]⁺", "spin": "singlet", "shape": "tricapped trigonal prismatic", "donors": {"carboxyl O of C₃H₂O₄": 1, "H₂O": 8}, "free_energy_kJ_per_mol": 18}, {"form": "[Y(C₃H₂O₄)(H₂O)₇]⁺", "spin": "singlet", "shape": "square antiprismatic", "donors": {"carboxyl O of C₃H₂O₄": 1, "H₂O": 7}, "free_energy_kJ_per_mol": 20}, {"form": "[Y(C₃H₂O₄)(H₂O)₈]⁺", "spin": "singlet", "shape": "capped square antiprismatic", "donors": {"carboxyl O of C₃H₂O₄": 1, "H₂O": 8}, "free_energy_kJ_per_mol": 34}]}, "its_clusters_with_outer_waters": [{"hydrogen_bonds_given_to_the_outer_waters": 10, "hydrogen_bonds_taken_from_them": 6, "ωB97M-V_charge_on_them_e": 0.32, "B3LYP-D4_bonds_to_the_centre_Å": {"carboxyl O of C₃H₂O₄": [2.266, 2.29], "H₂O": [2.348, 2.368, 2.384, 2.397, 2.415]}, "ωB97M-V_chemical_potential_less_that_with_no_outer_waters_kJ_per_mol": -37.8}], "the_first_cluster's_B3LYP-D4_atoms_Å": "Y 0.000 0.000 0.000; O 1.378 1.361 1.175; C 2.387 2.102 0.976; O 2.766 2.958 1.816; C 3.168 1.999 -0.328; C 3.021 0.726 -1.148; O 1.841 0.258 -1.336; O 4.037 0.215 -1.657; H 4.228 2.202 -0.132; H 2.797 2.823 -0.964; O 0.433 -2.279 -0.367; O 0.276 -0.980 2.156; O -2.244 -0.445 0.713; O -1.054 -0.309 -2.151; O -0.910 2.148 -0.410; H 0.624 -2.656 -1.270; H -0.231 -2.844 0.082; H 0.122 -0.394 2.941; H -0.266 -1.779 2.286; H -2.457 0.109 1.519; H -3.029 -0.398 0.115; H -0.407 -0.273 -2.902; H -1.722 0.397 -2.325; H -1.727 2.138 -0.957; H -1.104 2.682 0.402; O -1.422 3.452 1.915; H -1.783 4.351 1.908; H -0.644 3.472 2.528; O -1.556 -3.053 1.368; H -2.228 -3.737 1.498; H -2.039 -2.223 1.151; O 3.607 -2.127 -3.023; H 3.735 -1.264 -2.550; H 3.872 -1.954 -3.939; O 0.976 -0.045 -3.916; H 1.490 -0.004 -3.077; H 1.307 -0.833 -4.373; O 4.968 4.555 1.406; H 4.178 3.982 1.555; H 5.009 5.126 2.187; O -0.220 0.715 4.204; H -0.025 0.456 5.117; H 0.186 1.609 4.074; O -2.641 1.115 2.850; H -2.369 1.997 2.510; H -1.900 0.879 3.451; O 1.116 -3.222 -2.767; H 0.541 -2.842 -3.448; H 2.003 -2.800 -2.911; O 0.735 3.202 3.583; H 1.539 3.143 2.997; H 0.935 3.867 4.259; O -2.998 1.614 -2.117; H -3.389 2.085 -2.867; H -3.676 0.974 -1.793; O -4.326 -0.504 -1.059; H -5.227 -0.721 -0.777; H -3.975 -1.298 -1.538; O -2.826 -2.449 -2.226; H -2.101 -1.784 -2.270; H -3.004 -2.690 -3.147"}], "run_times": ["a search by a learned potential (OrbMol-v2, with a cheap continuum), with single points by B3LYP-D4 in C-PCM water in PySCF, 3 runs (3 to 31 atoms): 18 to 387 s each on 8 vCPUs (AMD EPYC).", "relaxation of the likeliest forms by B3LYP-D4 in C-PCM water, in PySCF (28 atoms): 905 s on 8 vCPUs (AMD EPYC).", "a search by a learned potential (OrbMol-v2, with a cheap continuum), with single points and forces by B3LYP-D4 in C-PCM water in PySCF (31 atoms): 241 s on 8 vCPUs (Intel Xeon).", "relaxation of the likeliest forms by B3LYP-D4 in C-PCM water, in PySCF, 2 runs (3 to 9 atoms): 17 to 71 s each on 4 vCPUs (AMD EPYC).", "vibrations by B3LYP-D4 in C-PCM water, in PySCF, 2 runs (3 to 9 atoms): 5 to 139 s each on 4 vCPUs (AMD EPYC).", "def2-TZVPD single points in PySCF, in four functionals in SMD water, and in ωB97M-V also in C-PCM and a vacuum, 8 runs (3 to 28 atoms): 11 to 1,297 s each on 4 vCPUs (AMD EPYC, Intel Xeon).", "vibrations by B3LYP-D4 in C-PCM water, in PySCF, 4 runs (25 to 31 atoms): 688 to 2,273 s each on 16 vCPUs (AMD EPYC, Intel Xeon).", "a search of outer waters by a learned potential (OrbMol-v2, with a cheap continuum), 11 runs (45 to 70 atoms): 660 to 2,074 s each on 32 vCPUs (AMD EPYC, Intel Xeon).", "relaxation with outer waters by B3LYP-D4 in C-PCM water, in PySCF, 7 runs (45 to 64 atoms): 764 to 1,132 s each on 16 vCPUs (AMD EPYC, Intel Xeon).", "def2-TZVPD single points in PySCF, in three functionals in SMD water, 6 runs (61 to 67 atoms): 939 to 1,819 s each on 32 vCPUs (AMD EPYC, Intel Xeon).", "vibrations with outer waters by B3LYP-D4 in C-PCM water, in PySCF, 12 runs (45 to 61 atoms): 1,426 to 3,071 s each on 32 vCPUs (AMD EPYC, Intel Xeon).", "def2-TZVPD single points in PySCF, in three functionals in SMD water, 3 runs (45 atoms): 601 to 664 s each on 16 vCPUs (AMD EPYC).", "a search by a learned potential (OrbMol-v2, with a cheap continuum), with single points and forces by B3LYP-D4 in C-PCM water in PySCF (34 atoms): 963 s on 16 vCPUs (Intel Xeon).", "relaxation of the likeliest forms by B3LYP-D4 in C-PCM water, in PySCF (34 atoms): 1,290 s on 16 vCPUs (AMD EPYC).", "def2-TZVPD single points in PySCF, in four functionals in SMD water, and in ωB97M-V also in C-PCM and a vacuum, 3 runs (31 to 34 atoms): 991 to 1,199 s each on 8 vCPUs (AMD EPYC, Intel Xeon).", "vibrations by B3LYP-D4 in C-PCM water, in PySCF (34 atoms): 1,738 s on 32 vCPUs (AMD EPYC).", "a search for forms with more bound waters by a learned potential (OrbMol-v2, with a cheap continuum), with single points by B3LYP-D4 in C-PCM water in PySCF (34 atoms): 149 s on 8 vCPUs (AMD EPYC).", "relaxation with outer waters by B3LYP-D4 in C-PCM water, in PySCF, 4 runs (61 to 70 atoms): 695 to 2,234 s each on 32 vCPUs (AMD EPYC, Intel Xeon).", "def2-TZVPD single points in PySCF, in three functionals in SMD water, 2 runs (70 atoms): 1,338 to 1,512 s each on 60 vCPUs (AMD EPYC, Intel Xeon)."]}